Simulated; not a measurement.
{"property": "adsorption energy beyond DFT", "adsorbate": "AlMe2Cl", "adsorbate_name": "chlorodimethylaluminium", "adsorbate_formula": "C2H6AlCl", "surface": "Mo(110), with half a layer of O in threefold hollows (2×1)", "series": ["Adsorption of the methylaluminium chlorides on Mo(110), with half a layer of O in threefold hollows (2×1), changing the number of Cl", "Adsorption of compounds of Al on Mo(110), with half a layer of O in threefold hollows (2×1), changing the ligands", "Adsorption of AlMe2Cl on metals with adsorbed O, changing the metal, with its usual cover of O", "Adsorption of AlMe2Cl on the metals, nitrides and oxides that meet in selective deposition, changing the surface"], "definition": "The energy of the slab with one adsorbate, less those of the relaxed clean slab and the free adsorbate, so that a negative one means binding. It has no zero-point, thermal or spin–orbit term.", "slab": "The slab was cut from the bulk crystal, with 4 atomic layers. The lowest 2 are held at the bulk's places. Its cell has 64 Mo and 8 O, and one adsorbate on one side, which is 0.89 per nm².", "structures": "A value beyond DFT is from single points on r²SCAN+rVV10's lattice and structures, and not at its own minimum. The structure with the adsorbate is the lowest found in which it stays whole, from poses that learned potentials proposed. Its Al is bonded to 1 O of the surface; its Cl is bonded to 2 Mo of the surface.", "methods": {"RPA": "Exact exchange and the RPA's correlation on PBEsol's orbitals, with PAW, cutoffs of 570 eV for the orbitals and 200 eV for the response, and the DFT code's own corrections for that cutoff and for the mesh. It takes the whole slab, without spin, in a cell 24 Å high, with a shifted 2×2 mesh, and the free adsorbate in a box. The slab has Fermi–Dirac smearing of 0.1 eV.", "the functionals": "Plane-wave PAW DFT, with a dipole correction and Gaussian smearing of 0.2 eV, extrapolated to none. r²SCAN+rVV10 relaxed the slabs at a cutoff of 570 eV with a Γ-centred 3×3 mesh. rev-vdW-DF2 and vdW-DF2 each relaxed the lowest structure and its references again, with no search of its own (so a looser form may be lower in it) and with the slab scaled to its own lattice, at 510 eV (570 for vdW-DF2). The free adsorbate is in a box, at Γ with 0.01 eV of smearing, relaxed from a conformer that the learned potential OrbMol chose. The DFT code's cutoffs are the middle of a smooth edge, and its single points have its search for lower electronic states. The slab's runs have no spin."}, "known_errors": {"beyond DFT": "This sort of face and adsorbate is unchecked against measurements. Against 16 measured energies of NH₃ and small organic molecules on Cu, Ag, Au and Pt, RPA erred by 0.12 eV (18%) on average, and missed our marks for changes between like cases; r²SCAN+rVV10 erred by 0.22 eV (31%) in the same cases. In tests of convergence alone, a finer mesh or a higher response cutoff moved the RPA by 0.01 eV (1%) on average.", "the functionals": "This sort of face wasn't checked against measurements. On others r²SCAN+rVV10 mostly bound small adsorbates too strongly, with mean errors of 23% for atoms, radicals and CO on bare metals, 31% for other molecules there and 41% on bare conducting compounds. Against the RPA on its own structures, on Cu, Ru, Mo and TiN, r²SCAN+rVV10 bound molecules more strongly by 0.42 eV on average (44%, in 38 cases), and atoms and radicals by 0.45 eV (12%, in 17). rev-vdW-DF2 did so by 21% and 13%. In 70 random cases, two searches that were at least as thorough as this one differed by over 0.05 eV in five (by up to 1.2 eV, or about 50%), and in a sixth only one of them found a minimum with the molecule whole. So a lower structure is missed in a few per cent or more. In 25 cases, 1.3 to 2 times the area moved the energy by 0.02 eV on average (1%), and 0.19 at most. On ten metallic faces two more held layers moved CO's and O's energies by 0.06 eV on average (2%), and by 0.13 at most."}, "notes": ["The pattern of O is borrowed from W(110).", "The energies count from a single molecule, but its vapour can be largely dimers or larger clusters, from which it would bind less strongly.", "In r²SCAN+rVV10 the search also met a lower product of a reaction, so the whole adsorbate is at best metastable."], "adsorption_energy_eV": {"RPA": -1.88, "r²SCAN+rVV10": -2.13, "rev-vdW-DF2": -1.86, "vdW-DF2": -1.55}, "agreement": "All the methods agree on the sign.", "structure": {"about": "In Å, from the slab's nearest atom, with z along the outward normal.", "cell_ang": [[10.891, 0.0, 0.0], [-3.63, 10.268, 0.0], [0.0, 0.0, 29.0]], "adsorbate": ["Al 0.44 0.27 1.76", "C -1.05 1.02 2.74", "H -1.95 0.40 2.61", "H -1.31 2.02 2.39", "H -0.86 1.08 3.82", "C 1.75 -1.00 2.43", "H 1.32 -1.99 2.58", "H 2.15 -0.66 3.39", "H 2.61 -1.13 1.76", "Cl 1.86 2.10 1.02"], "nearest_atoms_of_the_slab": ["O 0.00 0.00 0.00", "Mo 3.13 1.73 -1.23", "O -0.97 2.65 -0.15", "Mo 0.51 1.73 -1.22", "O 0.87 -2.52 -0.16", "O 4.60 2.65 -0.12", "Mo 1.39 -0.89 -1.28", "Mo 2.18 4.39 -1.35", "Mo 3.99 -0.75 -1.33", "O 5.44 0.06 -0.15", "O 3.62 5.19 -0.16", "Mo -1.47 -0.75 -1.34", "Mo 2.32 -3.44 -1.27", "Mo -2.34 1.79 -1.34", "Mo -0.42 4.27 -1.28"]}, "run_times": ["the RPA on PBEsol's orbitals, in the DFT code, 2 runs (72 to 82 atoms): 219 to 235 s each on one H200.", "the RPA on PBEsol's orbitals, for the free adsorbate, in the DFT code (10 atoms): 28 s on one H100."]}